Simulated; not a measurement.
{"formula": "InSe", "space_group": "R3m", "property": "point defect", "of": {"defect": "S on Se's site", "site": ["Se", "3a", 0, 0, 0.2832]}, "method": {"name": "r²SCAN+rVV10 supercell at one k-point, searched from several starting structures in PBEsol, corrected for its size, and set against HSE06's band edges, with the energies of the states that are stable or nearly so from a larger supercell of 128 atoms", "program": "VASP 6.6.1, with our DFT code for the band edges and the permittivity, and pydefect 0.10.1 for the correction", "known_error": "This sort of defect wasn't checked systematically, but donors' levels deeper than 0.1 eV were 0.4 eV from measured ones on average, and anion vacancies' 0.6 eV; formation energies were 0.5 eV off for Schottky and Frenkel pairs, nearly all in halides, and a like calculation of neutral oxygen vacancies was 0.8 eV off; those tests had no larger supercell."}, "notes": ["An electron that might trap itself beside it wasn't sought. Only the nearest neighbours are listed, so longer bonds may be left out. An element's sites are numbered in the order in which the structure lists them."], "caution": "Some of these results are doubtful; see the notes after them.", "structure": {"cell": {"a": 4.019, "c": 25.252}, "sites": [["In", "3a", 0, 0, 0], ["In", "3a", 0, 0, 0.1103], ["Se", "3a", 0, 0, 0.2832], ["Se", "3a", 0, 0, 0.4938]], "relaxed_in": "r²SCAN+rVV10", "starting_structure": "a calculated one from the Materials Project"}, "values": {"host_band_gap_eV": 1.15, "stable_charges": [0], "transition_levels": [], "formation_energy_with_fermi_level_at_valence_band_top_eV": {"0": 0.08}, "formation_energy_with_fermi_level_in_mid_gap_eV": 0.08, "growth_for_these_energies": {"favours_the_defect": "most", "chemical_potentials_from_elements_at_0_K_eV": {"S": -1.41, "Se": -1.31}, "in_equilibrium_with": ["solid InS from the Materials Project"]}}, "ground_state": {"method": "r²SCAN+rVV10", "program": "our DFT code", "energy_above_hull_meV_per_atom": 0, "magnetic_order": "none"}, "notes_on_the_results": {"notes": ["Charges from +2 to −2 were calculated, in a supercell of 48 atoms whose images lie 11.9 Å apart. There, at one mean-value k-point, away from Γ, VASP relaxed 28 defect structures with PBEsol, and then, with r²SCAN+rVV10, the best at each charge that the defect held. A relaxation stops, often at its first step in the second functional, once it is predicted to gain under 4 meV more in the first or 8 meV in the second, and that gain is counted. One that runs out of steps may have up to 50 meV left. The size correction (after Kumagai and Oba) uses a static permittivity of 7.6 to 10.7 by axis. Each of two sites of Se had its own search through the charges. The numbers here are for the site Se1, on which the defect costs least in r²SCAN+rVV10, to within 0.1 eV, in mid-gap.", "Aligned by the mean electrostatic potential, HSE06's valence-band top lies 0.18 eV below r²SCAN+rVV10's, and its conduction-band bottom 0.18 eV above r²SCAN+rVV10's, whose gap is 0.79 eV with the supercell's settings. Unless it is said below, a deep level stays put while those edges move, so its depth changes by that edge's shift.", "With r²SCAN+rVV10, VASP also relaxed the states that are stable or nearly so in a larger supercell, of 128 atoms whose images lie 16.1 Å apart, and corrected them likewise. That changed their energies by 0.00 eV at 0. The results include those changes, while the structures and any other state's energy are the first cell's. Counting from the valence-band top, the first cell alone gave no level in the gap.", "The defect is neutral at every Fermi level, with no level in the gap.", "At a charge of 0, it has 3 In at 2.55 Å, where Se had 3 In at 2.64 Å.", "The levels on the other site are only for information, and are from r²SCAN+rVV10's energies in the first supercell, counted from HSE06's valence-band top. On Se2 it costs as much in mid-gap, and has no level in the gap.", "With the Fermi level at the valence-band top, the formation energy is 3.82 eV at a charge of −2. By these runs that charge is never stable, and in a larger cell the defect may not keep it.", "The remaining notes are on the crystal's structure and ground state.", "At its size, the gap in r²SCAN+rVV10 is typically 20 to 40% too narrow, by our tests, and can be under half the real one."]}, "run_times": {"this_property": ["Our DFT code, r²SCAN single point, 2 runs (4 atoms): 4 s (100 k-points) and 9 s (392 k-points) on 4 vCPUs (AMD EPYC).", "Our DFT code, r²SCAN single point with band energies, 3 runs (4 atoms): from 7 s (196 k-points, bands at 4 k-points) to 11 s (242 k-points, bands at 150 k-points) on 4 vCPUs (AMD EPYC), summing to 26 s.", "Our DFT code, HSE06 single point (4 atoms, 196 k-points): 27 s on 16 vCPUs (AMD EPYC).", "Our DFT code, r²SCAN DFPT Γ-point phonons, permittivity and Born charges with their ground state (4 atoms, 242 k-points, further k-points of its own for the field's response): 24 s on 16 vCPUs (AMD EPYC).", "pydefect, finite-size charge corrections, 28 runs: 2 to 3 s each on 4 vCPUs, summing to 68 s.", "Its runs, timed or not, include those on the perfect crystal, and any on an element, but not those behind its hull of competing phases."]}}